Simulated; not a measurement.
{"formula": "Sc4MgPtCu2", "space_group": "R-3m", "property": "plasma frequency and Fermi velocity", "method": {"name": "r²SCAN", "program": "The DFT code and BoltzTraP2 26.3.1", "known_error": "In our tests on 28 metals, its plasma frequencies missed the measured ones by 13% in the median and were mostly too high, most of all in the magnets Fe and FeSn, at 1.7 and 2.6 times the measured."}, "notes": ["BoltzTraP2 interpolated the bands from 1030 irreducible k-points. The sums over the Fermi surface are at 300 K, without spin–orbit coupling. The plasma frequency is Drude's, unscreened. All electrons are taken to have one mean free path λ, which isn't calculated. Correlations that make electrons heavier are left out."], "values": {"plasma_frequency_eV": 3.23, "rms_fermi_velocity_1e5_m_per_s": 3.36, "resistivity_times_mean_free_path_1e-16_ohm_m2": 16.9, "lowest_plasma_frequency_eV": 2.88, "highest_plasma_frequency_eV": 3.4, "resistivity_times_mean_free_path_along_best_axis_1e-16_ohm_m2": 15.5, "resistivity_times_mean_free_path_along_worst_axis_1e-16_ohm_m2": 20.4}, "structure": {"cell": {"a": 4.694, "c": 23.297}, "sites": [["Sc", "6c", 0, 0, 0.1309], ["Sc", "6c", 0, 0, 0.3835], ["Mg", "3a", 0, 0, 0], ["Pt", "3b", 0, 0, 0.5], ["Cu", "6c", 0, 0, 0.2621]], "relaxed_in": "r²SCAN", "starting_structure": "a calculated one from the Alexandria database"}, "ground_state": {"method": "r²SCAN", "program": "dft", "energy_above_hull_meV_per_atom": 54, "magnetic_order": "none"}, "notes_on_the_results": {"notes": ["The plasma frequency is 3.40 eV in the ab plane and 2.88 along c, with a root mean square of 3.23. On their own k-mesh, these sums have 0.65 states per eV and atom at the Fermi level.", "The resistivity times λ is 15.5 × 10⁻¹⁶ Ω m² in the ab plane and 20.4 along c, with a harmonic mean of 16.9."]}, "run_times": {"this_property": ["r²SCAN single point with band energies, 2 runs (8 atoms, 338 k-points): 12 s (bands at 144 k-points) and 16 s (bands at 58 k-points) on 4 vCPUs.", "r²SCAN single point with band energies, 5 runs (8 atoms, 338 k-points): from 11 s (bands at 320 k-points) to 20 s (bands at 1,030 k-points) on 16 vCPUs (AMD EPYC), summing to 72 s.", "BoltzTraP2, band interpolation and Boltzmann transport, 4 runs (8 atoms, 6 bands): from 4 s (58 irreducible k-points) to 9 s (1,030 irreducible k-points) on 4 vCPUs (AMD EPYC), summing to 23 s.", "Together these used 23 vCPU-minutes."]}}